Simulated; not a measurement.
{"material": "MoSTe on MoTeSe", "family": "stacked monolayers of transition-metal dichalcogenides", "design": {"first": "MoTeSe", "second": "MoSTe"}, "what": "The band offsets of one monolayer on another. The barrier for an electron is the second sheet's conduction edge less the first's, and for a hole the first's valence edge less the second's. Where a sheet's two faces are of different elements, the one named last faces the other sheet. A polar sheet's free structure may be given either way up. No sheet's stability was tested. Structures are Cartesian, in Å.", "method": "Each free sheet is relaxed in r²SCAN+rVV10 within its structure type, after a rough relaxation in PBEsol. Its band edges against the vacuum are HSE06's, with r²SCAN's shift by spin–orbit coupling. A slightly strained common cell, relaxed in r²SCAN+rVV10, adds the dipole that joining makes. It stands for a twisted or incommensurate stack, on which the spacing and binding depend. The sheets' mixing of states and screening of each other are left out, as are excitons, and an alloy is one ordered cell. All is in VASP, without spin polarisation.", "check_against_measurements": {"summary": "Five measured barriers for electrons, all between dichalcogenides of Mo, W or Pt, were missed by 0.07 eV on average, and the difference between two that share a sheet by 0.13 eV, against 0.29 for predicting no change. Three are differences of excitons' energies that neglect their binding, so are probably too small (Baranowski 2017, Catanzaro 2023, Zhao 2024), one is converted from a valence offset (Li 2021, with Goryca 2019's gaps), and the only one from tunnelling spectra was missed by 0.26 eV (Zhang 2025). No polar sheet, no sheet of Zr, Hf or Pd, and no gap or binding energy was checked.", "properties": {"barrier for electrons": {"bar": "missed, with only five measured junctions and four independent changes, where it asks for six of each (their error in a change was 0.13 eV, against 0.29 for predicting none)", "least_change_taken_as_resolved": "0.3 eV"}}, "failed": {"barrier for holes": "an error in a change of 1.12 eV, against a bar of 0.35 and 1.07 for predicting no change, mostly through three doubtful measurements among nine"}}, "first": {"name": "MoTeSe", "formula": "MoTeSe", "structure_type": "trigonal prisms, like MoS₂", "edges_against_the_facing_vacuum_eV": {"r2SCAN": {"valence": -5.721, "conduction": -4.343}, "HSE06": {"valence": -5.924, "conduction": -4.208}, "HSE06_with_spin_orbit_shift": {"valence": -5.808, "conduction": -4.215}}, "edges_in_this_cell's_zone": ["K", "K"], "gap_eV": 1.592, "least_direct_gap_eV": 1.592, "vacuum_rise_from_far_to_facing_side_eV": 0.82, "before_relaxing": {"symbols": ["Se", "Mo", "Te"], "cell": [[3.3536, 0.0, 0.0], [-1.6768, 2.904303, 0.0], [0.0, 0.0, 17.613473]], "positions": [[-0.0, 1.936202, 7.0], [0.0, 0.0, 8.674731], [-0.0, 1.936202, 10.613473]]}, "relaxed": {"symbols": ["Se", "Mo", "Te"], "cell": [[3.423682, 0.0, 0.0], [-1.711841, 2.964995, 0.0], [0.0, 0.0, 17.458476]], "positions": [[-0.0, 1.976664, 7.0], [-0.0, 0.0, 8.606471], [-0.0, 1.976664, 10.458476]]}}, "second": {"name": "MoSTe", "formula": "MoTeS", "structure_type": "trigonal prisms, like MoS₂", "edges_against_the_facing_vacuum_eV": {"r2SCAN": {"valence": -4.525, "conduction": -3.407}, "HSE06": {"valence": -4.752, "conduction": -3.243}, "HSE06_with_spin_orbit_shift": {"valence": -4.738, "conduction": -3.248}}, "edges_in_this_cell's_zone": ["0.06 Å⁻¹ from Γ", "K"], "gap_eV": 1.49, "least_direct_gap_eV": 1.747, "vacuum_rise_from_far_to_facing_side_eV": -1.564, "before_relaxing": {"symbols": ["S", "Mo", "Te"], "cell": [[3.1571, 0.0, 0.0], [-1.57855, 2.734129, 0.0], [0.0, 0.0, 17.622371]], "positions": [[-0.0, 1.822753, 7.0], [0.0, 0.0, 8.576602], [-0.0, 1.822753, 10.622371]]}, "relaxed": {"symbols": ["S", "Mo", "Te"], "cell": [[3.353592, 0.0, 0.0], [-1.676796, 2.904296, 0.0], [0.0, 0.0, 17.358721]], "positions": [[-0.0, 1.936197, 7.0], [-0.0, 0.0, 8.468787], [-0.0, 1.936197, 10.358721]]}}, "alignment": "type II, with electrons in MoTeSe and holes in MoSTe, 0.66 eV apart", "barriers_from_first_into_second_eV": {"electron": 0.826, "hole": -0.929}, "stack": {"principal_strains": [[-0.0102, -0.0102], [0.0105, 0.0105]], "spacing_A": 3.7, "rigid_binding_meV_per_A2": 17.89, "rise_of_second_sheet_by_the_dipole_eV": -0.141, "before_relaxing": {"symbols": ["Se", "Mo", "Te", "Se", "Mo", "Te", "Se", "Mo", "Te", "Se", "Mo", "Te", "Se", "Mo", "Te", "Se", "Mo", "Te", "Se", "Mo", "Te", "S", "Mo", "Te", "S", "Mo", "Te", "S", "Mo", "Te", "S", "Mo", "Te", "S", "Mo", "Te", "S", "Mo", "Te", "S", "Mo", "Te"], "cell": [[8.965969, 0.0, 0.0], [-4.482985, 7.764758, 0.0], [0.0, 0.0, 24.246197]], "positions": [[3.842558, 0.739501, 10.458476], [5.763837, 1.109251, 8.852005], [3.842558, 0.739501, 7.0], [3.202131, 4.067254, 10.458476], [5.123411, 4.437005, 8.852005], [3.202131, 4.067254, 7.0], [0.640426, 1.848752, 10.458476], [2.561705, 2.218502, 8.852005], [0.640426, 1.848752, 7.0], [2.561705, 7.395008, 10.458476], [0.0, 0.0, 8.852005], [2.561705, 7.395008, 7.0], [-1e-06, 5.176505, 10.458476], [1.921279, 5.546256, 8.852005], [-1e-06, 5.176505, 7.0], [6.404263, 2.958003, 10.458476], [-0.640427, 3.327753, 8.852005], [6.404263, 2.958003, 7.0], [-3.202133, 6.285756, 10.458476], [-1.280853, 6.655507, 8.852005], [-3.202133, 6.285756, 7.0], [2.231279, 4.976755, 17.246197], [1.590852, 6.825507, 15.77741], [2.231279, 4.976755, 13.887476], [4.792984, 2.758253, 17.246197], [4.152558, 4.607005, 15.77741], [4.792984, 2.758253, 13.887476], [7.35469, 0.539751, 17.246197], [6.714264, 2.388502, 15.77741], [7.35469, 0.539751, 13.887476], [-0.970853, 3.867504, 17.246197], [-1.611279, 5.716256, 15.77741], [-0.970853, 3.867504, 13.887476], [1.590853, 1.649002, 17.246197], [0.950426, 3.497753, 15.77741], [1.590853, 1.649002, 13.887476], [-0.330427, 7.195258, 17.246197], [3.512132, 1.279251, 15.77741], [-0.330427, 7.195258, 13.887476], [5.433411, 6.086007, 17.246197], [0.31, 0.17, 15.77741], [5.433411, 6.086007, 13.887476]]}, "relaxed": {"symbols": ["Se", "Mo", "Te", "Se", "Mo", "Te", "Se", "Mo", "Te", "Se", "Mo", "Te", "Se", "Mo", "Te", "Se", "Mo", "Te", "Se", "Mo", "Te", "S", "Mo", "Te", "S", "Mo", "Te", "S", "Mo", "Te", "S", "Mo", "Te", "S", "Mo", "Te", "S", "Mo", "Te", "S", "Mo", "Te"], "cell": [[8.965969, 0.0, 0.0], [-4.482985, 7.764758, 0.0], [0.0, 0.0, 24.520544]], "positions": [[3.841264, 0.742112, 10.486933], [5.763565, 1.109342, 8.867497], [3.842487, 0.739355, 7.000597], [3.203141, 4.066122, 10.486253], [5.124047, 4.436128, 8.86663], [3.202194, 4.06732, 7.00046], [0.636284, 1.850928, 10.482949], [2.561209, 2.218696, 8.866639], [0.640494, 1.848668, 7.000292], [2.559312, 7.389824, 10.482945], [-0.000867, 7.7e-05, 8.865843], [2.56169, 7.395113, 7.000365], [0.001244, 5.176913, 10.486997], [1.921276, 5.54491, 8.865638], [-4.9e-05, 5.176597, 7.0], [6.406545, 2.957623, 10.487948], [-0.641015, 3.328684, 8.865782], [6.404261, 2.957998, 7.000625], [-3.198867, 6.286878, 10.47719], [-1.279299, 6.656365, 8.865883], [-3.202152, 6.285657, 7.000087], [2.23136, 4.976231, 17.520441], [1.590821, 6.825999, 16.061707], [2.229568, 4.979515, 14.182108], [4.793275, 2.758748, 17.519327], [4.151047, 4.606247, 16.062384], [4.791719, 2.757433, 14.181405], [7.354797, 0.540718, 17.519014], [6.713899, 2.389388, 16.061766], [7.355745, 0.544155, 14.18559], [-0.971303, 3.867229, 17.519431], [-1.611017, 5.715205, 16.061895], [-0.971385, 3.865748, 14.181218], [1.590623, 1.650175, 17.520544], [0.950669, 3.497969, 16.06085], [1.596035, 1.647578, 14.185427], [-0.330152, 7.195435, 17.519595], [3.513173, 1.2788, 16.062379], [-0.329907, 7.193535, 14.182541], [5.433098, 6.084732, 17.520011], [0.310341, 0.170712, 16.063324], [5.430509, 6.084302, 14.190792]]}}, "run_times": ["r²SCAN+rVV10 relaxation of a free sheet in VASP, on 9×9 k-points (3 atoms): 276 s on 16 vCPUs (Intel Xeon).", "r²SCAN and HSE06 bands of a free sheet in VASP, on 18×18 k-points, 2 runs (3 atoms): 262 to 312 s each on 16 vCPUs (Intel Xeon).", "r²SCAN bands of a free sheet with spin–orbit coupling in VASP, on 36×36 k-points, 2 runs (3 atoms): 416 to 470 s each on 16 vCPUs (Intel Xeon).", "r²SCAN+rVV10 relaxation of a free sheet in VASP, on 10×10 k-points (3 atoms): 472 s on 16 vCPUs (Intel Xeon).", "r²SCAN+rVV10 search for the stack's spacing in VASP, on 3×3 k-points (42 atoms): 1,186 s on 16 vCPUs (Intel Xeon).", "r²SCAN+rVV10 relaxation of the stack in VASP, on 3×3 k-points (42 atoms): 1,581 s on 16 vCPUs (AMD EPYC).", "r²SCAN+rVV10 energy and dipole of the stack in VASP, on 3×3 k-points (42 atoms): 787 s on 16 vCPUs (AMD EPYC).", "r²SCAN+rVV10 energy and dipole of the stack's lower sheet in VASP, on 3×3 k-points (21 atoms): 490 s on 16 vCPUs (AMD EPYC).", "r²SCAN+rVV10 energy and dipole of the stack's upper sheet in VASP, on 3×3 k-points (21 atoms): 525 s on 16 vCPUs (AMD EPYC)."]}